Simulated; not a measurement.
{"formula": "Fe2Ti3V(PO4)6", "space_group": "P1", "property": "orbital make-up of the electronic states", "method": {"name": "r²SCAN+U (U = 2.5 eV on Fe, 1.4 eV on Ti and 1 eV on V), with Löwdin's projections of the states", "program": "our DFT code", "known_error": "In our tests on eleven compounds of Cr to Ni, VASP's U, which acts on other orbitals than our DFT code's, gave the d states 1 to 9 points more of the valence edge, in one made the lowest empty state another band's, and moved the d states' centre up by up to 0.4 eV and the anion's p down by up to 0.6 in the five where those were compared, while another choice of orbitals often changes a share by 10 to 60% of itself."}, "notes": ["Our DFT code projects the states on free atoms' orbitals, made orthogonal by Löwdin's method, and our own script averages over energy, so counts and shares are approximate.", "A shell's centre is the mean energy of the middle 80% of its filled states, over all its element's atoms, and its marks are the means around their 10% and 90% points. Its count includes its share of the bonds, so a formally empty shell has one too.", "What a shell has below the lowest energy that is counted, as in the 2s bands of N, O and F, is left out, so its count can be short.", "Energies are from the valence-band top, and states are counted down to −12 eV. A shell may have gaps between its marks, so its centre is a mean and needn't be a level. Weight in a distant band can pull a mark far out, and the centre too.", "The U lowers the filled states of the shell that it acts on and raises the empty ones, so these figures depend on its size.", "The shares of the highest filled and the lowest empty state are means over any states that are degenerate with them. Those within 0.3 eV can differ, since a flatter band nearby can outweigh that state.", "The rest of the states lies in shells that aren't named, such as most elements' outer s, or in no orbital, as between the atoms. Most metals' empty p shells aren't projected on, so their neighbours' counts and shares take in part of that weight.", "The remaining notes are on the crystal's structure and ground state.", "In our tests on oxides, the gap in r²SCAN with a U missed measured ones by 0.5 eV on average, and was about as often too wide as too narrow.", "r²SCAN+U can choose the wrong magnetic order, or give one to a crystal that really has none.", "With a U, an order of the d orbitals can distort a crystal far more than it really does."], "caution": "The crystal's structure or ground state is in some doubt; see the notes after the results.", "structure": {"cell": {"a": 8.43, "b": 8.528, "c": 8.538, "alpha": 60.52, "beta": 60.88, "gamma": 60.9}, "sites": [["Fe", "1a", 0, 0, 0], ["Fe", "1a", 0.4985, 0.4993, 0.4973], ["Ti", "1a", 0.1442, 0.1462, 0.1465], ["Ti", "1a", 0.3581, 0.3591, 0.3567], ["Ti", "1a", 0.855, 0.8543, 0.8535], ["V", "1a", 0.6404, 0.6393, 0.6402], ["P", "1a", 0.0402, 0.4567, 0.7516], ["P", "1a", 0.2509, 0.9562, 0.5461], ["P", "1a", 0.4523, 0.7536, 0.037], ["P", "1a", 0.5479, 0.2503, 0.9571], ["P", "1a", 0.7513, 0.0385, 0.4547], ["P", "1a", 0.9531, 0.5451, 0.2501], ["O", "1a", 0.0078, 0.3838, 0.1806], ["O", "1a", 0.0595, 0.2628, 0.9148], ["O", "1a", 0.088, 0.9339, 0.7407], ["O", "1a", 0.108, 0.5116, 0.3146], ["O", "1a", 0.1809, 0.0089, 0.3843], ["O", "1a", 0.2363, 0.4496, 0.593], ["O", "1a", 0.2549, 0.9155, 0.0603], ["O", "1a", 0.3128, 0.112, 0.5121], ["O", "1a", 0.3859, 0.1795, 0.0088], ["O", "1a", 0.4092, 0.762, 0.5538], ["O", "1a", 0.4464, 0.594, 0.2306], ["O", "1a", 0.4869, 0.6955, 0.8805], ["O", "1a", 0.5138, 0.3115, 0.112], ["O", "1a", 0.554, 0.4096, 0.7632], ["O", "1a", 0.5927, 0.2323, 0.4464], ["O", "1a", 0.6128, 0.8257, 0.9875], ["O", "1a", 0.6926, 0.8806, 0.4883], ["O", "1a", 0.7447, 0.0881, 0.9361], ["O", "1a", 0.7569, 0.5508, 0.4071], ["O", "1a", 0.8224, 0.9881, 0.6149], ["O", "1a", 0.8843, 0.4921, 0.6873], ["O", "1a", 0.9136, 0.0628, 0.2596], ["O", "1a", 0.9348, 0.7389, 0.0863], ["O", "1a", 0.9892, 0.6165, 0.8212]], "relaxed_in": "r²SCAN+U (U = 2.5 eV on Fe, 1.4 eV on Ti and 1 eV on V)", "starting_structure": "a calculated one from the Materials Project"}, "values": {"filled_shells": {"Fe 3d": {"electrons_per_atom": 6.1, "centre_eV": -4.72, "lower_mark_eV": -7.3, "upper_mark_eV": -1.7}, "Ti 3d": {"electrons_per_atom": 1.9, "centre_eV": -5.7, "lower_mark_eV": -9.5, "upper_mark_eV": -0.6}, "V 3d": {"electrons_per_atom": 3.0, "centre_eV": -3.17, "lower_mark_eV": -8.1, "upper_mark_eV": -0.9}, "P 3p": {"electrons_per_atom": 1.0, "centre_eV": -7.75, "lower_mark_eV": -8.9, "upper_mark_eV": -4.9}, "O 2p": {"electrons_per_atom": 5.0, "centre_eV": -5.51, "lower_mark_eV": -9.1, "upper_mark_eV": -3.1}}, "shares_within_0.3_eV_of_the_valence_band_top_percent": {"Ti 3d": 82, "O 2p": 10, "Fe 3d": 3, "P 3p": 1, "the rest": 4}, "shares_within_0.3_eV_of_the_conduction_band_bottom_percent": {"Ti 3d": 73, "O 2p": 12, "V 3d": 9, "P 3p": 2, "Fe 3d": 1, "the rest": 4}, "shares_of_the_highest_filled_state_percent": {"Ti 3d": 81, "O 2p": 10, "Fe 3d": 3, "P 3p": 1, "the rest": 4}, "shares_of_the_lowest_empty_state_percent": {"Ti 3d": 79, "O 2p": 12, "Fe 3d": 4, "the rest": 5}, "other_spins_edge_below_the_valence_band_top_eV": 2.51, "other_spins_edge_above_the_conduction_band_bottom_eV": 0.15, "top_and_bottom_have_opposite_spins": false}, "ground_state": {"method": "r²SCAN+U", "program": "our DFT code", "energy_above_hull_meV_per_atom": 6, "magnetic_order": "ferrimagnetic", "kind_of_order_is_decided_in_this_method": false}, "notes_on_the_results": {"notes": ["The remaining notes are on the crystal's structure and ground state.", "The crystal's relaxation began in space group R3 with 36 atoms in the primitive cell, and didn't keep that symmetry.", "The magnetic order is undecided, since the lowest states are too close to rank with confidence.", "The electrons with a U may settle in several states, and this is the lowest that a search found in this cell."]}, "run_times": {"this_property": ["Our DFT code, r²SCAN+U single point with density of states (36 atoms, 80 k-points, 8×8×8 k-mesh for the density of states, spin-polarised): 11 min on 16 vCPUs (AMD EPYC)."]}}